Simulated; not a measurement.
{"material": "amorphous SiO₂/largely crystalline HfO₂ with an oxide layer of 75% Ag and 25% Be", "family": "dipole layers between amorphous silica and largely crystalline hafnia", "design": {"dopant": "Be", "codopant": "Ag", "share": 75}, "added_cations_1e14_per_cm2": {"Ag": 5.44, "Be": 1.81}, "method": "Learned potentials made this structure. NEP89 quenched the two films, and PET-MAD relaxed them, and then, with every mass set to 25 u, melted the middle of the stack at 5000 K, held it at 3200 K for 4.5 ps, cooled it to 1400 K in 9 ps and then to 100 K, and relaxed it. r²SCAN at 500 eV (PAW, Γ point, dipole correction) then relaxed it for up to 12 steps, towards 0.12 eV/Å. Atoms tagged 0 stayed where the potentials put them, and those tagged 2 moved as one body. The undoped stacks' and crystalline oxides' values were calculated beforehand in the DFT code, with the same PAW files. A threshold shift is the vacuum step of a blank, which is the same stack with a layer of HfO₂, less this stack's.", "check_against_measurements": "This method missed its check: for six elements, differences between mean shifts were 0.32 V off, where 0.25 was allowed and predicting no change gives 0.44. That supports a large change's direction, and not its size. The other quantities are unchecked. No measured shift was compared for Ag. No measured shift was compared for Be.", "limits": "There is no silicon channel, gate metal or fixed charge, and the layer was put at the interface by hand. The potentials have no explicit long-range electrostatics. PET-MAD's energies favour large dipoles more than r²SCAN's do, so it probably exaggerates differences between layers. The slab's free faces can set its gap. The melt's height is fixed by an assumed volume for each oxide, which the added thickness mostly repeats.", "note": "This is one small glass. Its step scatters from glass to glass by 0.6 to 1.2 V, depending on the layer, so only the mean of many is a prediction. A state's shares are as the DFT code divides it among the atoms, and another division would give other shares.", "zero_of_the_shifts": "The blank only adds HfO₂ to HfO₂, which should shift nothing, yet its vacuum step lies 0.26 ± 0.05 V from that of the stack with no layer, for an unknown cause. So the zero of these shifts is unsure by about that much, and those from the blank were mostly more negative than the measured ones.", "threshold_shift_of_all_cells_V": {"mean": -0.872, "standard_error": 0.078, "cells": 122, "mean_from_the_stack_with_no_layer": -0.612}, "r2SCAN": {"vacuum_step_hafnia_less_silica_eV": -0.662, "slab_gap_eV": 2.529, "highest_filled_state_shares": {"O": 0.86, "Si": 0.0, "Hf": 0.04, "Ag": 0.1, "Be": 0.0}, "lowest_empty_state_shares": {"O": 0.39, "Si": 0.03, "Hf": 0.04, "Ag": 0.51, "Be": 0.03}, "threshold_shift_V": -0.983, "largest_force_left_eV_per_angstrom": 0.12, "dopants": {"Ag": {"effective_coordination_number": 3.38, "oxygen_bond_angstrom": 2.337, "share_of_its_oxygens_on_Si": 0.41, "share_of_its_oxygens_on_Hf": 0.77}, "Be": {"effective_coordination_number": 3.34, "oxygen_bond_angstrom": 1.582, "share_of_its_oxygens_on_Si": 0.5, "share_of_its_oxygens_on_Hf": 0.5}}, "Si_O_Si_bridges": 44, "oxygens_on_one_Si": 8, "O_O_bonds": 0}, "structure_from_the_learned_potentials": {"cell_angstrom": [10.5, 10.5, 28.0], "elements": "O Si Si O O Si Si O O Si O O Si O O O O O Si O O O O O O O O O Si O O Si O O O Si Si O O O Si O O O Si O O Si O O Si Si Si O Si O O O O Si O O Si Si Si O Si Si O O O O O O Hf O Hf Hf O O O O Hf Hf O Hf O O O O O O Hf Hf O O Hf Hf O O Hf O O Hf Hf O O O O Hf Hf O O Hf O O Hf O O O O O Hf O O Hf O Hf O Hf O O O O Hf O O O Hf O O O O Hf Ag Ag Ag O Ag Ag Ag O O O O Be Be", "tags": "0111010000010110100011110101010100000000111101111010001110010101110110011122112221212211122212112211221222211112112111221212121112222212112211211111111111111", "positions_angstrom": [[0.079, 10.281, 7.613], [10.321, 3.955, 10.995], [7.69, 5.375, 10.48], [0.912, 3.622, 9.8], [1.404, 2.57, 7.409], [6.572, 2.946, 9.097], [5.028, 10.358, 6.977], [2.867, 2.865, 5.299], [10.083, 4.404, 7.633], [9.795, 4.608, 6.021], [2.537, 8.238, 8.381], [7.654, 2.211, 10.029], [1.362, 2.436, 5.788], [9.072, 8.557, 11.896], [5.09, 10.314, 11.114], [9.0, 10.304, 5.454], [5.11, 8.535, 13.251], [5.268, 10.115, 8.556], [1.043, 3.939, 8.209], [8.203, 4.44, 5.67], [8.431, 9.454, 9.412], [7.279, 5.208, 12.015], [3.905, 2.162, 13.383], [10.482, 8.118, 10.003], [4.459, 1.349, 6.674], [1.007, 9.778, 11.564], [0.972, 0.906, 5.397], [3.818, 7.98, 11.046], [0.024, 10.211, 5.976], [1.638, 5.316, 14.393], [4.045, 9.175, 6.444], [4.562, 0.567, 9.73], [6.815, 3.069, 7.453], [0.403, 8.743, 5.454], [2.076, 5.134, 7.814], [9.358, 0.05, 8.665], [3.682, 5.298, 8.036], [0.218, 3.483, 5.261], [10.279, 6.094, 5.571], [7.656, 1.917, 5.334], [3.251, 6.475, 10.719], [1.151, 7.456, 12.604], [9.209, 4.85, 10.249], [2.867, 0.486, 9.833], [0.621, 7.326, 6.194], [4.042, 5.565, 9.627], [1.751, 1.639, 11.853], [4.274, 9.211, 12.035], [3.214, 10.136, 12.849], [2.228, 7.192, 5.984], [0.162, 8.745, 12.483], [4.264, 2.882, 6.145], [7.805, 0.562, 6.199], [8.265, 0.832, 7.744], [2.665, 1.152, 13.147], [5.152, 2.079, 9.468], [6.642, 4.546, 9.535], [6.435, 10.212, 6.195], [4.238, 3.925, 7.402], [1.535, 5.882, 12.861], [4.31, 6.599, 7.282], [1.766, 6.515, 10.072], [3.308, 7.849, 6.993], [1.379, 0.572, 10.632], [1.164, 7.593, 9.041], [10.461, 0.746, 9.793], [7.058, 3.302, 5.882], [8.895, 8.182, 10.3], [3.041, 5.755, 12.171], [5.545, 3.432, 5.266], [0.199, 7.421, 7.779], [9.553, 2.746, 11.765], [5.293, 5.673, 16.555], [10.232, 9.395, 13.921], [4.265, 3.803, 21.213], [0.383, 3.806, 22.688], [4.033, 9.124, 18.108], [5.497, 9.234, 15.22], [5.68, 5.558, 20.731], [3.151, 5.553, 20.925], [2.825, 0.302, 22.736], [0.326, 1.483, 17.054], [6.928, 2.052, 22.314], [9.334, 5.502, 18.224], [8.402, 5.553, 20.926], [6.929, 9.052, 22.314], [9.962, 8.953, 16.752], [4.511, 0.338, 18.978], [0.483, 5.222, 17.081], [8.074, 7.302, 22.738], [5.634, 3.806, 22.686], [5.678, 2.056, 20.728], [0.086, 9.136, 18.577], [1.68, 9.051, 22.315], [0.528, 4.836, 12.157], [4.593, 3.836, 18.943], [1.679, 5.552, 22.316], [4.266, 7.303, 21.215], [5.917, 2.882, 16.263], [6.067, 0.495, 14.705], [1.679, 2.052, 22.314], [0.384, 0.306, 22.687], [5.795, 8.879, 17.191], [9.517, 3.803, 21.214], [9.516, 7.305, 21.214], [0.383, 7.308, 22.69], [0.429, 2.057, 20.73], [8.798, 3.601, 16.729], [9.667, 7.338, 19.039], [9.143, 8.109, 15.204], [7.1, 4.599, 16.018], [3.152, 9.052, 20.926], [7.118, 2.477, 12.776], [10.131, 5.035, 15.211], [8.075, 0.302, 22.736], [3.606, 9.649, 16.122], [5.666, 2.38, 14.199], [8.676, 6.204, 16.316], [2.824, 7.3, 22.738], [3.151, 2.055, 20.925], [7.249, 5.209, 18.201], [8.401, 9.054, 20.926], [5.363, 5.634, 18.546], [2.825, 3.802, 22.739], [4.256, 7.291, 18.997], [9.515, 0.304, 21.213], [9.494, 0.204, 19.062], [5.276, 2.083, 18.16], [9.919, 6.65, 14.186], [4.264, 0.304, 21.213], [5.633, 0.307, 22.686], [0.43, 5.558, 20.731], [8.402, 2.054, 20.924], [5.633, 7.306, 22.689], [2.042, 0.676, 16.47], [0.43, 9.056, 20.73], [1.958, 9.666, 18.057], [3.376, 1.96, 17.095], [6.93, 5.552, 22.315], [5.68, 9.056, 20.731], [7.212, 1.599, 18.179], [6.06, 4.402, 14.184], [8.075, 3.802, 22.738], [9.17, 2.101, 18.079], [7.159, 9.755, 18.853], [5.52, 6.364, 13.278], [9.997, 1.189, 13.353], [7.289, 8.448, 14.812], [3.496, 5.459, 15.465], [2.037, 3.732, 17.347], [7.504, 10.196, 12.822], [7.849, 6.979, 10.079], [9.583, 3.726, 19.144], [1.777, 1.092, 14.504], [8.481, 4.276, 14.363], [8.045, 2.41, 11.477], [7.407, 4.202, 13.196]]}, "structure_after_r2SCAN": {"cell_angstrom": [10.5, 10.5, 28.0], "elements": "O Si Si O O Si Si O O Si O O Si O O O O O Si O O O O O O O O O Si O O Si O O O Si Si O O O Si O O O Si O O Si O O Si Si Si O Si O O O O Si O O Si Si Si O Si Si O O O O O O Hf O Hf Hf O O O O Hf Hf O Hf O O O O O O Hf Hf O O Hf Hf O O Hf O O Hf Hf O O O O Hf Hf O O Hf O O Hf O O O O O Hf O O Hf O Hf O Hf O O O O Hf O O O Hf O O O O Hf Ag Ag Ag O Ag Ag Ag O O O O Be Be", "tags": "0111010000010110100011110101010100000000111101111010001110010101110110011122112221212211122212112211221222211112112111221212121112222212112211211111111111111", "positions_angstrom": [[0.079, 10.281, 7.613], [10.354, 3.98, 10.994], [7.716, 5.405, 10.441], [0.93, 3.63, 9.795], [1.404, 2.57, 7.409], [6.598, 2.954, 9.094], [5.028, 10.358, 6.977], [2.867, 2.865, 5.299], [10.083, 4.404, 7.633], [9.795, 4.608, 6.021], [2.537, 8.238, 8.381], [7.692, 2.223, 10.012], [1.362, 2.436, 5.788], [9.122, 8.548, 11.875], [5.095, 10.351, 11.082], [9.0, 10.304, 5.454], [5.166, 8.604, 13.195], [5.268, 10.115, 8.556], [1.043, 3.939, 8.209], [8.203, 4.44, 5.67], [8.449, 9.458, 9.421], [7.287, 5.302, 11.968], [3.951, 2.196, 13.271], [10.494, 8.076, 9.997], [4.459, 1.349, 6.674], [1.064, 9.765, 11.446], [0.972, 0.906, 5.397], [3.856, 7.993, 11.011], [0.024, 10.211, 5.976], [1.722, 5.341, 14.356], [4.045, 9.175, 6.444], [4.573, 0.595, 9.704], [6.815, 3.069, 7.453], [0.403, 8.743, 5.454], [2.076, 5.134, 7.814], [9.358, 0.05, 8.665], [3.682, 5.298, 8.036], [0.218, 3.483, 5.261], [10.279, 6.094, 5.571], [7.656, 1.917, 5.334], [3.287, 6.483, 10.702], [1.266, 7.493, 12.531], [9.237, 4.874, 10.249], [2.882, 0.527, 9.763], [0.621, 7.326, 6.194], [4.07, 5.562, 9.613], [1.763, 1.653, 11.786], [4.289, 9.242, 11.99], [3.217, 10.158, 12.794], [2.228, 7.192, 5.984], [0.238, 8.752, 12.405], [4.264, 2.882, 6.145], [7.805, 0.562, 6.199], [8.265, 0.832, 7.744], [2.706, 1.191, 13.066], [5.178, 2.1, 9.451], [6.675, 4.556, 9.509], [6.435, 10.212, 6.195], [4.238, 3.925, 7.402], [1.587, 5.915, 12.834], [4.31, 6.599, 7.282], [1.802, 6.506, 10.053], [3.308, 7.849, 6.993], [1.397, 0.591, 10.564], [1.177, 7.577, 9.035], [10.456, 0.78, 9.766], [7.058, 3.302, 5.882], [8.914, 8.175, 10.29], [3.09, 5.751, 12.142], [5.545, 3.432, 5.266], [0.199, 7.421, 7.779], [9.594, 2.763, 11.753], [5.409, 5.815, 16.431], [10.349, 9.449, 13.826], [4.426, 3.958, 21.065], [0.545, 3.961, 22.54], [4.157, 9.262, 18.009], [5.603, 9.351, 15.124], [5.842, 5.713, 20.582], [3.312, 5.708, 20.777], [2.986, 0.457, 22.588], [0.476, 1.631, 16.969], [7.09, 2.207, 22.166], [9.445, 5.658, 18.125], [8.564, 5.708, 20.778], [7.091, 9.206, 22.166], [10.093, 9.096, 16.612], [4.656, 0.48, 18.847], [0.584, 5.361, 16.977], [8.236, 7.456, 22.59], [5.795, 3.961, 22.538], [5.839, 2.211, 20.58], [0.217, 9.28, 18.437], [1.841, 9.205, 22.167], [0.575, 4.86, 12.144], [4.724, 3.985, 18.814], [1.841, 5.707, 22.168], [4.428, 7.458, 21.067], [6.028, 2.986, 16.166], [6.159, 0.612, 14.6], [1.841, 2.207, 22.166], [0.545, 0.461, 22.539], [5.916, 8.999, 17.082], [9.678, 3.958, 21.066], [9.677, 7.459, 21.066], [0.544, 7.462, 22.542], [0.59, 2.212, 20.582], [8.948, 3.734, 16.592], [9.802, 7.496, 18.903], [9.249, 8.168, 15.126], [7.187, 4.702, 15.917], [3.313, 9.207, 20.778], [7.14, 2.615, 12.706], [10.195, 5.096, 15.134], [8.236, 0.456, 22.588], [3.74, 9.799, 16.014], [5.689, 2.489, 14.124], [8.778, 6.336, 16.213], [2.986, 7.455, 22.59], [3.312, 2.21, 20.777], [7.363, 5.304, 18.064], [8.563, 9.208, 20.778], [5.491, 5.778, 18.424], [2.987, 3.957, 22.591], [4.386, 7.433, 18.867], [9.677, 0.459, 21.064], [9.622, 0.34, 18.923], [5.424, 2.221, 18.078], [10.053, 6.719, 14.089], [4.426, 0.458, 21.065], [5.794, 0.462, 22.538], [0.592, 5.712, 20.583], [8.563, 2.209, 20.776], [5.794, 7.461, 22.541], [2.183, 0.803, 16.385], [0.591, 9.211, 20.582], [2.097, 9.8, 17.939], [3.513, 2.1, 16.97], [7.092, 5.707, 22.167], [5.842, 9.211, 20.583], [7.354, 1.742, 18.052], [6.073, 4.505, 14.111], [8.237, 3.957, 22.59], [9.309, 2.245, 17.964], [7.36, 9.822, 18.648], [5.591, 6.469, 13.242], [10.069, 1.208, 13.326], [7.418, 8.601, 14.703], [3.606, 5.548, 15.36], [2.145, 3.863, 17.229], [7.624, 10.246, 12.814], [7.862, 6.996, 10.015], [9.719, 3.877, 19.006], [1.823, 1.176, 14.421], [8.505, 4.396, 14.263], [8.084, 2.458, 11.455], [7.414, 4.28, 13.128]]}, "run_times": ["melt and quench of 2 cells with the learned potential PET-MAD, 64 runs (157 atoms): 2,013 to 5,368 s each on 4 vCPUs (AMD EPYC, Intel Xeon).", "r²SCAN relaxation, 124 runs (157 atoms): 107 to 749 s each on 16 vCPUs (AMD EPYC, Intel Xeon).", "HSE06 single point, 4 runs (157 atoms): 592 to 692 s each on 16 vCPUs (AMD EPYC)."]}